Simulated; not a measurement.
{"formula": "Na2CdSnS4", "space_group": "I-4", "property": "dielectric response", "method": {"name": "r²SCAN perturbation theory for the field, and r²SCAN+rVV10 finite displacements for the vibrations, at 0 K", "program": "dft", "known_error": "In our tests against measurements, in r²SCAN, electronic permittivities of main-group and closed-shell compounds were typically 4% too high (65 crystals), and static ones under 20 were 4% off (85, mostly measured at room temperature)."}, "notes": ["The indices and the reflectance, at normal incidence, hold well below the gap and above the vibrations, and the polarisability is by Clausius and Mossotti's relation. A single permittivity is a mean over directions, and the single index and the reflectance follow from the mean electronic permittivity. The principal indices are listed lowest first, and the birefringence is their spread.", "Tensors have x along a and y in the plane of a and b, and a Born tensor is that of the atom at its site's listed position, with a row for each direction of the field. An element's sites are numbered in the structure's order.", "The listed frequencies are harmonic, at Γ and transverse, with each degenerate set given once. Stability away from Γ wasn't calculated.", "The static permittivity is for a cell that keeps its shape, so it leaves out any part from a piezoelectric strain.", "The values leave out spin–orbit coupling.", "The remaining notes are on the crystal's structure and ground state.", "The gap in r²SCAN+rVV10 is typically 20 to 30% too narrow, by our tests."], "structure": {"cell": {"a": 6.538, "c": 9.685}, "sites": [["Na", "2a", 0, 0, 0], ["Na", "2c", 0, 0.5, 0.25], ["Cd", "2b", 0, 0, 0.5], ["Sn", "2d", 0, 0.5, 0.75], ["S", "8g", 0.2122, 0.2657, 0.6243]], "relaxed_in": "r²SCAN+rVV10", "starting_structure": "a calculated one from the Materials Project"}, "values": {"static_permittivity": 7.57, "electronic_permittivity": 4.24, "ionic_permittivity": 3.33, "refractive_index": 2.06, "principal_refractive_indices": [2.057, 2.06, 2.06], "birefringence": 0.004, "reflectance_below_the_gap": 0.12, "electronic_polarisability_Å3_per_formula_unit": 25.7, "static_permittivity_tensor": [[7.06, 0, 0], [0, 7.06, 0], [0, 0, 8.6]], "electronic_permittivity_tensor": [[4.24, 0, 0], [0, 4.24, 0], [0, 0, 4.23]], "born_charges_e": [{"site": "Na1", "mean": 1.06, "tensor": [[1.1, 0.16, 0], [-0.16, 1.1, 0], [0, 0, 0.98]]}, {"site": "Na2", "mean": 1.2, "tensor": [[1.29, -0.06, 0], [0.06, 1.29, 0], [0, 0, 1.01]]}, {"site": "Cd", "mean": 2.13, "tensor": [[2.15, -0.49, 0], [0.49, 2.15, 0], [0, 0, 2.09]]}, {"site": "Sn", "mean": 3.01, "tensor": [[3.0, 0.66, 0], [-0.66, 3.0, 0], [0, 0, 3.03]]}, {"site": "S", "mean": -1.85, "tensor": [[-1.72, 0.11, 0.11], [0.25, -2.05, -0.48], [0.2, -0.66, -1.78]]}], "infrared_active_frequencies_cm-1": [74, 76, 94, 106, 144, 163, 165, 210, 274, 274, 332, 356], "permittivity_that_each_adds": [0.1, 0.09, 0.12, 0.11, 0.2, 0.56, 0.82, 0.03, 0.8, 0.02, 0.2, 0.28], "other_optical_frequencies_cm-1": [149, 246, 347], "highest_polar_longitudinal_frequency_cm-1": 382}, "ground_state": {"method": "r²SCAN+rVV10", "program": "dft", "energy_above_hull_meV_per_atom": 49, "magnetic_order": "none"}, "notes_on_the_results": {"notes": ["Of the 3.33 that the ions add to the mean permittivity, 0.82 comes from the vibration at 165 cm⁻¹ (kinetic energy 65% S, 18% Sn and 17% Na), 0.80 from that at 274 cm⁻¹ (68% S and 18% Na) and 0.56 from that at 163 cm⁻¹ (81% Na). The lowest vibration that adds 0.1 or more is at 94 cm⁻¹ (70% Na and 21% Sn), and adds 0.12. The polar vibrations' mean frequency, weighted by what each adds and taken over inverse squares, is 167 cm⁻¹. That leaves out those under 76 cm⁻¹, which together add only 0.10.", "The lowest optical vibration's kinetic energy is 45% S, 30% Cd and 17% Na, and the highest one's 80% S and 19% Sn.", "The remaining notes are on the crystal's structure and ground state.", "The crystal's relaxation began in space group C2 with 8 atoms in the primitive cell, and ended within 0.03 Å of the higher symmetry of space group I-4."]}, "run_times": {"this_property": ["r²SCAN+rVV10 finite-difference Γ-point phonons with their ground state (8 atoms, 4×4×4 k-mesh): 58 s on 16 vCPUs (AMD EPYC).", "r²SCAN DFPT permittivity and Born charges with their ground state (8 atoms, 4×4×4 k-mesh, further k-points of its own for the field's response): 19 s on 16 vCPUs (AMD EPYC).", "Together these used 21 vCPU-minutes."]}}